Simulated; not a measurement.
{"formula": "Sr6Mg2N", "space_group": "Fm-3m", "property": "surface energy and work function", "of": {"face": "(1 0 0)", "terminations": ["Sr, with 2 Mg at 0.17 Å beneath it as cut", "Sr4N, with Sr at 2.60 Å beneath it as cut"]}, "method": {"name": "r²SCAN on a slab", "program": "dft", "known_error": "In our r²SCAN tests on four faces of Fe and Ni, work functions were 0.25 to 1.0 eV too low, and Fe's mean surface energy matched measurement; other magnets' are untested."}, "notes": ["The slab was started in the crystal's magnetic order, and no other was tried at the face.", "The surface stress is rough: in our test on one face of a metal, it went from 0.8 to 1.9 N/m with the mesh and the thickness.", "The cut breaks 13.1 Sr–Mg (3.91 Å) and 1.6 Sr–N (2.60 Å) bonds per nm², for the two new faces together.", "The slab's two sides differ, so its energy and stress are their means, and any pair of numbers is in the order of the terminations.", "The slab is bare and stoichiometric. A learned potential (PET-OMat) chose its cut and starting positions, from which r²SCAN relaxed it, with its middle held. A reconstruction may have been missed, and no other thickness was tried."], "caution": "The crystal's structure or ground state is in some doubt; see the notes after the results.", "values": {"mean_surface_energy_J_per_m2": 0.43, "work_function_eV": [2.64, 2.65], "mean_tensile_surface_stress_averaged_over_directions_N_per_m": 0.5, "outer_atoms_move_out_from_slab_middle_A": [{"Sr": 0.12}, {"Sr": 0.06, "N": -0.18}]}, "structure": {"cell": {"a": 11.061}, "sites": [["Sr", "24e", 0.2351, 0, 0], ["Mg", "8c", 0.25, 0.25, 0.25], ["N", "4a", 0, 0, 0]], "relaxed_in": "r²SCAN", "starting_structure": "a guess, made by putting other elements into another crystal's structure, and relaxing or resizing it with learned potentials", "slab": {"atoms": 18, "thickness_A": 11.1, "surface_cell": {"a": 7.82, "b": 7.82, "gamma": 90.0}}}, "ground_state": {"method": "r²SCAN", "program": "dft", "energy_above_hull_meV_per_atom": 7, "magnetic_order": "ferromagnetic"}, "notes_on_the_results": {"notes": ["The remaining notes are on the crystal's structure and ground state.", "DFT often gives a metal weak moments that the real one lacks, so this one's may not be real."]}, "run_times": {"this_property": ["The learned potential PET-OMat, first guess at the structure, which DFT may not use (9 atoms): 8 s on 4 vCPUs (Intel Xeon).", "The learned potential PET-OMat, screening and relaxations of candidate slabs, 3 runs (at most 96 atoms): from 62 s (1 face) to 3.6 min (8 faces) on 16 vCPUs (AMD EPYC), summing to 5.8 min.", "r²SCAN relaxation in a fixed cell, 3 runs (spin-polarised, cell with vacuum): from 86 s (18 atoms, 25 k-points, 4 steps) to 5.7 min (27 atoms, 20 k-points, 6 steps) on 16 vCPUs (Intel Xeon), summing to 8.6 min.", "r²SCAN single point, 6 runs (spin-polarised): from 58 s (9 atoms, 588 k-points) to 2.2 min (27 atoms, 35 k-points, cell with vacuum) on 16 vCPUs (Intel Xeon), summing to 9.0 min.", "Together these used 6.2 vCPU-hours.", "These runs were for 3 cuts of its faces together."]}}